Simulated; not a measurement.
{"formula": "C16H18N2", "space_group": "P-1", "property": "electric field gradients and quadrupole couplings", "method": {"name": "r²SCAN+rVV10", "program": "dft", "known_error": "In our tests on 74 crystals, 83 quadrupole couplings of various elements lay typically 10% from the measured ones, and within 25% four times in five, though small ones can be far off."}, "notes": ["The gradients are for atoms at rest. Vzz is the tensor's principal value of largest size. A coupling is the size of eQVzz/h, for the isotope's tabulated quadrupole moment Q (Stone, IAEA, INDC(NDS)-0833, 2021). A site's number counts its element's sites in the structure's order.", "Our tests had no ²H, and no ¹⁴N in a molecule. Where water or a CH₃, NH₃ or NH₄ group turns, a measured coupling is an average, and can be far smaller.", "The remaining notes are on the crystal's structure and ground state.", "In a crystal of molecules, the gap in r²SCAN+rVV10 was typically 35 to 45% narrower than by G₀W₀ in our tests."], "values": {"sites": {"C1": {"Vzz_1e21_V_per_m2": 3.07, "asymmetry": 0.24}, "C2": {"Vzz_1e21_V_per_m2": 2.83, "asymmetry": 0.25}, "C3": {"Vzz_1e21_V_per_m2": 2.85, "asymmetry": 0.26}, "C4": {"Vzz_1e21_V_per_m2": 2.8, "asymmetry": 0.18}, "C5": {"Vzz_1e21_V_per_m2": 0.63, "asymmetry": 0.55}, "C6": {"Vzz_1e21_V_per_m2": -2.41, "asymmetry": 0.58}, "C7": {"Vzz_1e21_V_per_m2": 0.64, "asymmetry": 0.4}, "C8": {"Vzz_1e21_V_per_m2": 2.83, "asymmetry": 0.11}, "H1": {"Vzz_1e21_V_per_m2": 2.88, "asymmetry": 0.06, "isotope": "2H", "quadrupole_coupling_size_MHz": 0.199, "highest_NQR_line_MHz": 0.152}, "H2": {"Vzz_1e21_V_per_m2": 2.82, "asymmetry": 0.07, "isotope": "2H", "quadrupole_coupling_size_MHz": 0.195, "highest_NQR_line_MHz": 0.149}, "H3": {"Vzz_1e21_V_per_m2": 2.83, "asymmetry": 0.04, "isotope": "2H", "quadrupole_coupling_size_MHz": 0.196, "highest_NQR_line_MHz": 0.149}, "H4": {"Vzz_1e21_V_per_m2": 2.83, "asymmetry": 0.04, "isotope": "2H", "quadrupole_coupling_size_MHz": 0.196, "highest_NQR_line_MHz": 0.149}, "H5": {"Vzz_1e21_V_per_m2": 2.76, "asymmetry": 0.03, "isotope": "2H", "quadrupole_coupling_size_MHz": 0.191, "highest_NQR_line_MHz": 0.145}, "H6": {"Vzz_1e21_V_per_m2": 2.77, "asymmetry": 0.03, "isotope": "2H", "quadrupole_coupling_size_MHz": 0.191, "highest_NQR_line_MHz": 0.145}, "H7": {"Vzz_1e21_V_per_m2": 2.74, "asymmetry": 0.03, "isotope": "2H", "quadrupole_coupling_size_MHz": 0.189, "highest_NQR_line_MHz": 0.143}, "H8": {"Vzz_1e21_V_per_m2": 2.76, "asymmetry": 0.03, "isotope": "2H", "quadrupole_coupling_size_MHz": 0.19, "highest_NQR_line_MHz": 0.144}, "H9": {"Vzz_1e21_V_per_m2": 2.9, "asymmetry": 0.04, "isotope": "2H", "quadrupole_coupling_size_MHz": 0.2, "highest_NQR_line_MHz": 0.152}, "N": {"Vzz_1e21_V_per_m2": -10.5, "asymmetry": 0.3, "Vzz_axis": "at 59° to its shortest bond (to N)", "isotope": "14N", "quadrupole_coupling_size_MHz": 5.2, "highest_NQR_line_MHz": 4.3}}}, "structure": {"cell": {"a": 6.814, "b": 6.96, "c": 7.226, "alpha": 67.26, "beta": 74.44, "gamma": 79.53}, "sites": [["C", "2i", 0.058, 0.3692, 0.2396], ["C", "2i", 0.0816, 0.1874, 0.1917], ["C", "2i", 0.0809, 0.9361, 0.7366], ["C", "2i", 0.1283, 0.5802, 0.6414], ["C", "2i", 0.2317, 0.5032, 0.1671], ["C", "2i", 0.2659, 0.8854, 0.6166], ["C", "2i", 0.2799, 0.1262, 0.0688], ["C", "2i", 0.289, 0.7052, 0.5681], ["H", "2i", 0.0664, 0.077, 0.7714], ["H", "2i", 0.1461, 0.4399, 0.6045], ["H", "2i", 0.188, 0.6406, 0.2113], ["H", "2i", 0.271, -0.015, 0.0416], ["H", "2i", 0.2848, 0.5551, 0], ["H", "2i", 0.3241, 0.2498, 0.9194], ["H", "2i", 0.3626, 0.4156, 0.2334], ["H", "2i", 0.4038, 0.0965, 0.1489], ["H", "2i", 0.4312, 0.6679, 0.4723], ["N", "2i", 0.4163, 0.025, 0.5525]], "relaxed_in": "r²SCAN+rVV10", "starting_structure": "a measured one from the Crystallography Open Database"}, "ground_state": {"method": "r²SCAN+rVV10", "program": "dft", "energy_above_hull_meV_per_atom": 156, "magnetic_order": "none"}, "notes_on_the_results": {"notes": ["By Löwdin's projections, N's p orbital along the axis of Vzz holds 1.56 electrons, and the two across it 1.07 each on average. These counts move charge from anions to cations, so they compare only between sites with like neighbours, and to about 0.03 electron. In our tests such counts followed large changes of a gradient, but not always those of about 10%.", "The remaining notes are on the crystal's structure and ground state.", "Its volume ends 9% smaller and its cell's c ends 6% shorter than in the measured structure from which it began. The calculation leaves out thermal and zero-point expansion."]}, "run_times": {"this_property": ["r²SCAN+rVV10 single point with electric field gradients (36 atoms, 144 k-points): 11 s on 16 vCPUs (AMD EPYC).", "r²SCAN+rVV10 single point (36 atoms, 144 k-points): 21 s on 16 vCPUs (Intel Xeon).", "Together these used 8.5 vCPU-minutes."]}}